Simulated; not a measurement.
{"material": "TiSe on 3C-SiC(001)", "family": "contacts to silicon carbide", "design": {"semiconductor": "3C-SiC", "face": "(001)", "contact": "TiSe"}, "name": "TiSe on 3C-SiC(001)", "semiconductor": "3C-SiC", "semiconductor_face": "(001)", "contact": "TiSe", "contact_structure": "relaxed from COD 1538229", "contact_space_group": "Pnma", "spin": "none, so any magnetic order is left out", "terminating_element": null, "segregated_element": null, "method": "Periodic cells of alternating semiconductor and contact, each with two interfaces and its own orientation of the contact, which takes the strain. The learned potential PET-MAD chose each cell's endings and arrangement. Our DFT code then relaxed all but the semiconductor's middle in r²SCAN (PAW, 480 eV). A barrier joins r²SCAN's Fermi level to the bulk's HSE06 band edges through the electrostatic potential in that middle, with spin–orbit coupling in the valence edge. It and the interface energy are means of the cell's two interfaces. The interface energy is against the bulk semiconductor and the strained contact, whose strain energy is the learned potential's, at the chemical potentials given, which are in the middle of any range that is left free, and against the pure element for any added atoms. That with no reservoir has each cell at the potentials that favour it least, of those that the two crystals allow. A relaxation has settled once its forces are under 0.12 eV/Å and the next step promises under 0.03 eV, or once they are under 0.35 eV/Å and two steps have gained under 0.03 eV.", "check_against_measurements": {"summary": "This method failed its comparison with measurements on such contacts. Against 8 published barriers of cleanly laid or reacted contacts on bare 6H-SiC, it was 0.39 eV off (root mean square), and 0.18 eV too high on average. Seven more, on oxygen-covered 3C-SiC, were 0.71 eV too low. Over all 15, the difference between two contacts was 0.51 eV off, which is worse than the 0.41 eV of predicting none, and had the right sign in only 12 of 23 pairs that differ by 0.2 eV or more. Most compounds, and interface energies, are unchecked. The calculated gaps are 0.11 to 0.14 eV under the measured ones in Hara's thesis (Kyoto University). So these values are this method's, and aren't known to be a real contact's.", "properties": {}}, "notes": ["every interface is clean and at 0 K; the search lets the outer 3 to 4 Å of each crystal mix, which for a reactive metal can take up most or all of the contact, as that may be only 11 Å thick", "the search is short and can miss the lowest arrangement, and the barriers have no image lowering or band bending", "the k-mesh is shifted to leave out the zone's centre, so states at a band's very edge aren't sampled; a negative barrier means that the Fermi level lies in the band, and its size is rough", "VASP supplied the band edges' small steps from the k-mesh to the true extrema, and the spin–orbit shift"], "caution": "Some of these results are doubtful; see the notes after them.", "electron_barrier_eV": 0.14, "hole_barrier_eV": 2.09, "hse06_band_gap_eV": 2.22, "interface_energy_J_per_m2": 2.06, "interface_energy_with_no_reservoir_J_per_m2": 2.95, "values_are": "means over the cells", "cells_without_a_result": 0, "barrier_standard_error_eV": 0.19, "barrier_standard_error_is": "from the 0.27 eV by which such a contact's cells usually scatter", "chemical_potentials_against_the_elements_eV": {"Si": -0.36, "C": -0.36, "Ti": -1.27, "Se": -1.27}, "cells": [{"contact_face": "(010)", "contact_strains_percent": [-1.3, -4.7], "area_angstrom2": 37.9, "formula": "C36Se16Si40Ti14", "electron_barrier_eV": 0.21, "hole_barrier_eV": 2.01, "interface_energy_J_per_m2": 1.99, "rough_electron_barriers_at_the_semiconductors_upper_and_lower_faces_from_the_field_in_its_middle_eV": [0.28, 0.15], "k_mesh": [4, 4, 1], "largest_force_eV_per_angstrom": 0.117, "relaxation_settled": true, "thickest_mixed_layer_angstrom": 0.0, "contact_atoms": 30, "contact_atoms_over_3.6_angstrom_from_the_semiconductors": 22, "structure_from_the_learned_potential": {"lattice_angstrom": [[6.157, 0.0, 0.0], [0.0, 6.157, 0.0], [1.508, -1.521, 36.011]], "species": ["Ti", "Ti", "Se", "Se", "Se", "Se", "Si", "Si", "Si", "Si", "C", "C", "C", "C", "Si", "Si", "Si", "Si", "C", "C", "C", "C", "Si", "Si", "Si", "Si", "C", "C", "C", "C", "Si", "Si", "Si", "Si", "C", "C", "C", "C", "Si", "Si", "Si", "Si", "C", "C", "C", "C", "Si", "Si", "Si", "Si", "C", "C", "C", "C", "Si", "Si", "Si", "Si", "C", "C", "C", "C", "Si", "Si", "Si", "Si", "C", "C", "C", "C", "Si", "Si", "Si", "Si", "C", "C", "C", "C", "Si", "Si", "Si", "Si", "Se", "Se", "Ti", "Ti", "Se", "Se", "Ti", "Ti", "Ti", "Ti", "Se", "Se", "Se", "Se", "Ti", "Ti", "Ti", "Ti", "Se", "Se", "Se", "Se", "Ti", "Ti"], "cartesian_positions_angstrom": [[4.801, 0.012, -13.872], [4.472, 3.09, -13.869], [2.549, 1.415, -13.729], [0.562, 4.491, -13.729], [3.463, 4.654, -12.01], [5.816, 1.57, -11.992], [1.878, 1.545, -10.325], [1.193, 4.623, -10.323], [4.293, 1.542, -10.269], [4.944, 4.621, -10.262], [1.54, 3.085, -9.305], [1.538, 0.006, -9.306], [4.616, 3.081, -9.248], [4.616, 0.005, -9.247], [0.005, 3.061, -8.164], [0.005, 0.026, -8.164], [3.072, 3.104, -8.162], [3.071, 6.139, -8.163], [0.005, 4.622, -7.104], [3.072, 1.543, -7.102], [0.011, 1.543, -7.079], [3.066, 4.622, -7.079], [4.62, 4.62, -5.99], [4.616, 1.542, -5.99], [1.533, 4.62, -5.98], [1.545, 1.542, -5.98], [1.539, 0.002, -4.904], [1.539, 3.08, -4.904], [4.618, 0.002, -4.911], [4.618, 3.081, -4.91], [3.079, 3.079, -3.81], [3.079, 0.0, -3.81], [6.157, 3.079, -3.81], [6.157, 0.0, -3.81], [3.079, 4.618, -2.721], [3.079, 1.539, -2.721], [6.157, 4.618, -2.721], [6.157, 1.539, -2.721], [4.618, 1.539, -1.633], [4.618, 4.618, -1.633], [1.539, 1.539, -1.633], [1.539, 4.618, -1.633], [4.618, 3.079, -0.544], [4.618, 0.0, -0.544], [1.539, 3.079, -0.544], [1.539, 0.0, -0.544], [0.0, 0.0, 0.544], [0.0, 3.079, 0.544], [3.079, 0.0, 0.544], [3.079, 3.079, 0.544], [0.0, 1.539, 1.633], [0.0, 4.618, 1.633], [3.079, 1.539, 1.633], [3.079, 4.618, 1.633], [1.539, 4.618, 2.721], [1.539, 1.539, 2.721], [4.618, 4.618, 2.721], [4.618, 1.539, 2.721], [1.539, 0.0, 3.81], [1.539, 3.079, 3.81], [4.618, 0.0, 3.81], [4.618, 3.079, 3.81], [3.08, 3.08, 4.898], [3.077, -0.003, 4.898], [6.159, 3.084, 4.892], [6.156, -0.011, 4.893], [6.158, 1.538, 5.972], [3.077, 4.617, 5.998], [3.079, 1.538, 5.998], [6.158, 4.613, 6.005], [1.518, 1.527, 7.063], [4.641, 1.547, 7.062], [4.612, 4.629, 7.088], [1.545, 4.598, 7.096], [4.671, 0.006, 8.165], [1.489, 3.058, 8.178], [1.568, 6.132, 8.178], [4.588, 3.103, 8.179], [3.035, 2.675, 9.135], [3.13, 0.364, 9.135], [0.055, -0.004, 9.314], [6.097, 3.111, 9.319], [3.954, 5.982, 11.362], [2.152, 2.976, 11.394], [5.954, 1.553, 11.492], [0.161, 4.64, 11.501], [5.122, 3.256, 13.236], [0.994, 0.185, 13.24], [3.373, 1.479, 13.272], [2.749, 4.571, 13.308], [0.338, 4.645, 15.039], [5.787, 1.573, 15.043], [2.034, 2.817, 15.036], [4.094, 5.909, 15.039], [5.114, 3.301, 16.816], [1.01, 0.221, 16.814], [3.415, 1.472, 16.821], [2.712, 4.551, 16.809], [0.317, 4.646, 18.59], [5.808, 1.566, 18.589], [2.047, 2.849, 18.628], [4.078, 5.925, 18.63], [5.128, 3.24, 20.378], [1.002, 0.163, 20.377], [3.35, 1.484, 20.446], [2.778, 4.562, 20.452]]}, "structure_relaxed_in_r2scan": {"lattice_angstrom": [[6.157, 0.0, 0.0], [0.0, 6.157, 0.0], [1.494, -1.529, 36.099]], "species": ["Ti", "Ti", "Se", "Se", "Se", "Se", "Si", "Si", "Si", "Si", "C", "C", "C", "C", "Si", "Si", "Si", "Si", "C", "C", "C", "C", "Si", "Si", "Si", "Si", "C", "C", "C", "C", "Si", "Si", "Si", "Si", "C", "C", "C", "C", "Si", "Si", "Si", "Si", "C", "C", "C", "C", "Si", "Si", "Si", "Si", "C", "C", "C", "C", "Si", "Si", "Si", "Si", "C", "C", "C", "C", "Si", "Si", "Si", "Si", "C", "C", "C", "C", "Si", "Si", "Si", "Si", "C", "C", "C", "C", "Si", "Si", "Si", "Si", "Se", "Se", "Ti", "Ti", "Se", "Se", "Ti", "Ti", "Ti", "Ti", "Se", "Se", "Se", "Se", "Ti", "Ti", "Ti", "Ti", "Se", "Se", "Se", "Se", "Ti", "Ti"], "cartesian_positions_angstrom": [[4.82, 0.029, -13.948], [4.484, 3.112, -13.944], [2.577, 1.405, -13.808], [0.565, 4.48, -13.808], [3.553, 4.654, -12.071], [5.745, 1.569, -12.042], [1.856, 1.545, -10.351], [1.216, 4.623, -10.358], [4.29, 1.535, -10.259], [4.953, 4.614, -10.254], [1.539, 3.081, -9.284], [1.535, 0.006, -9.284], [4.616, 3.074, -9.242], [4.614, -0.002, -9.241], [0.013, 3.054, -8.175], [0.011, 0.025, -8.175], [3.064, 3.103, -8.174], [3.062, 6.133, -8.175], [0.006, 4.618, -7.096], [3.07, 1.54, -7.095], [0.004, 1.54, -7.064], [3.072, 4.618, -7.066], [4.624, 4.619, -5.995], [4.61, 1.54, -5.995], [1.533, 4.618, -5.987], [1.543, 1.539, -5.986], [1.539, -0.0, -4.896], [1.539, 3.079, -4.896], [4.618, 0.0, -4.902], [4.617, 3.079, -4.902], [3.079, 3.079, -3.81], [3.079, 0.0, -3.81], [6.157, 3.079, -3.81], [6.157, 0.0, -3.81], [3.079, 4.618, -2.721], [3.079, 1.539, -2.721], [6.157, 4.618, -2.721], [6.157, 1.539, -2.721], [4.618, 1.539, -1.633], [4.618, 4.618, -1.633], [1.539, 1.539, -1.633], [1.539, 4.618, -1.633], [4.618, 3.079, -0.544], [4.618, 0.0, -0.544], [1.539, 3.079, -0.544], [1.539, 0.0, -0.544], [0.0, 0.0, 0.544], [0.0, 3.079, 0.544], [3.079, 0.0, 0.544], [3.079, 3.079, 0.544], [0.0, 1.539, 1.633], [0.0, 4.618, 1.633], [3.079, 1.539, 1.633], [3.079, 4.618, 1.633], [1.539, 4.618, 2.721], [1.539, 1.539, 2.721], [4.618, 4.618, 2.721], [4.618, 1.539, 2.721], [1.539, 0.0, 3.81], [1.539, 3.079, 3.81], [4.618, 0.0, 3.81], [4.618, 3.079, 3.81], [3.08, 3.083, 4.905], [3.076, -0.003, 4.905], [6.16, 3.087, 4.9], [6.156, -0.009, 4.901], [6.159, 1.539, 5.97], [3.076, 4.619, 5.996], [3.079, 1.54, 5.988], [6.158, 4.616, 6.004], [1.522, 1.53, 7.07], [4.638, 1.551, 7.068], [4.61, 4.634, 7.099], [1.544, 4.601, 7.107], [4.686, 0.014, 8.165], [1.473, 3.058, 8.177], [1.573, 6.137, 8.179], [4.581, 3.106, 8.174], [3.02, 2.7, 9.148], [3.144, 0.364, 9.144], [0.072, 0.036, 9.327], [6.074, 3.078, 9.329], [3.954, 5.991, 11.376], [2.154, 2.994, 11.407], [5.986, 1.553, 11.512], [0.131, 4.633, 11.508], [5.128, 3.242, 13.252], [0.99, 0.167, 13.249], [3.38, 1.483, 13.289], [2.739, 4.577, 13.325], [0.358, 4.641, 15.06], [5.77, 1.564, 15.062], [2.03, 2.818, 15.04], [4.097, 5.909, 15.044], [5.121, 3.283, 16.845], [1.006, 0.204, 16.846], [3.419, 1.459, 16.825], [2.708, 4.537, 16.818], [0.329, 4.652, 18.646], [5.798, 1.574, 18.645], [2.05, 2.859, 18.648], [4.079, 5.934, 18.649], [5.111, 3.244, 20.41], [1.02, 0.167, 20.41], [3.374, 1.477, 20.465], [2.755, 4.554, 20.468]]}}, {"contact_face": "(011)", "contact_strains_percent": [6.6, -3.6], "area_angstrom2": 47.4, "formula": "C45Se18Si50Ti15", "electron_barrier_eV": 0.06, "hole_barrier_eV": 2.16, "interface_energy_J_per_m2": 2.13, "rough_electron_barriers_at_the_semiconductors_upper_and_lower_faces_from_the_field_in_its_middle_eV": [0.4, -0.29], "k_mesh": [4, 4, 1], "largest_force_eV_per_angstrom": 0.092, "relaxation_settled": true, "thickest_mixed_layer_angstrom": 0.0, "contact_atoms": 33, "contact_atoms_over_3.6_angstrom_from_the_semiconductors": 23, "structure_from_the_learned_potential": {"lattice_angstrom": [[3.079, 6.157, 0.0], [-6.157, 3.079, 0.0], [-0.442, 3.091, 34.448]], "species": ["Se", "Se", "Ti", "Ti", "Ti", "Ti", "Se", "Se", "Se", "Se", "Si", "Si", "Si", "Si", "Si", "C", "C", "C", "C", "C", "Si", "Si", "Si", "Si", "Si", "C", "C", "C", "C", "C", "Si", "Si", "Si", "Si", "Si", "C", "C", "C", "C", "C", "Si", "Si", "Si", "Si", "Si", "C", "C", "C", "C", "C", "Si", "Si", "Si", "Si", "Si", "C", "C", "C", "C", "C", "Si", "Si", "Si", "Si", "Si", "C", "C", "C", "C", "C", "Si", "Si", "Si", "Si", "Si", "C", "C", "C", "C", "C", "Si", "Si", "Si", "Si", "Si", "C", "C", "C", "C", "C", "Si", "Si", "Si", "Si", "Si", "C", "C", "C", "C", "C", "Si", "Si", "Si", "Si", "Si", "Se", "Se", "Ti", "Ti", "Ti", "Se", "Se", "Se", "Se", "Ti", "Ti", "Ti", "Ti", "Se", "Se", "Se", "Se", "Ti", "Ti", "Ti", "Ti", "Se", "Se"], "cartesian_positions_angstrom": [[-1.164, 7.878, -14.769], [2.09, 6.546, -14.747], [-3.577, 7.126, -14.125], [-2.02, 2.715, -13.952], [-0.155, 5.538, -13.988], [-4.71, 4.009, -13.228], [0.397, 3.247, -12.876], [-2.344, 4.89, -12.581], [0.291, 7.458, -11.839], [-3.17, 8.148, -11.806], [-4.954, 4.569, -10.487], [-1.196, 4.637, -10.33], [-1.489, 7.721, -10.303], [1.191, 4.659, -10.242], [-1.156, 1.507, -10.177], [1.529, 3.063, -9.341], [-1.545, 6.166, -9.304], [-1.544, 3.108, -9.287], [-4.61, 3.08, -9.274], [1.536, 6.15, -9.166], [-3.103, 6.147, -8.217], [-3.076, 3.106, -8.19], [0.015, 3.087, -8.158], [-3.062, 9.202, -8.132], [-0.006, 6.188, -8.124], [-3.08, 4.631, -7.108], [0.01, 1.537, -7.092], [-3.076, 7.664, -7.088], [-3.085, 1.573, -7.084], [-0.008, 4.625, -7.082], [-4.612, 4.623, -5.987], [-1.547, 4.622, -5.987], [-1.537, 1.546, -5.987], [1.54, 4.616, -5.983], [-1.541, 7.696, -5.981], [-4.62, 3.082, -4.909], [1.539, 3.079, -4.906], [1.54, 6.16, -4.912], [-1.541, 3.082, -4.909], [-1.538, 6.158, -4.906], [0.0, 6.157, -3.81], [-3.079, 3.079, -3.81], [-3.079, 6.157, -3.81], [0.0, 0.0, -3.81], [0.0, 3.079, -3.81], [-3.079, 1.539, -2.721], [-3.079, 4.618, -2.721], [-3.079, 7.696, -2.721], [0.0, 1.539, -2.721], [0.0, 4.618, -2.721], [1.539, 4.618, -1.633], [-1.539, 1.539, -1.633], [-1.539, 4.618, -1.633], [-1.539, 7.696, -1.633], [-4.618, 4.618, -1.633], [1.539, 6.157, -0.544], [-1.539, 3.079, -0.544], [-1.539, 6.157, -0.544], [-4.618, 3.079, -0.544], [1.539, 3.079, -0.544], [-3.079, 6.157, 0.544], [0.0, 0.0, 0.544], [0.0, 3.079, 0.544], [0.0, 6.157, 0.544], [-3.079, 3.079, 0.544], [-3.079, 7.696, 1.633], [0.0, 1.539, 1.633], [0.0, 4.618, 1.633], [-3.079, 1.539, 1.633], [-3.079, 4.618, 1.633], [-1.539, 4.618, 2.721], [-1.539, 7.696, 2.721], [-4.618, 4.618, 2.721], [1.539, 4.618, 2.721], [-1.539, 1.539, 2.721], [-1.539, 6.157, 3.81], [-4.618, 3.079, 3.81], [1.539, 3.079, 3.81], [1.539, 6.157, 3.81], [-1.539, 3.079, 3.81], [0.0, 3.073, 4.904], [0.003, 6.157, 4.89], [-3.076, 3.072, 4.9], [-3.086, 6.157, 4.892], [0.004, 0.003, 4.893], [-3.073, 7.7, 5.982], [-0.007, 4.626, 5.987], [-3.107, 4.621, 5.987], [-3.051, 1.525, 5.997], [0.004, 1.528, 6.008], [-1.575, 4.636, 7.047], [-1.52, 7.685, 7.053], [1.543, 4.654, 7.06], [-4.63, 4.596, 7.112], [-1.511, 1.513, 7.116], [-1.565, 3.105, 8.124], [1.522, 3.094, 8.153], [-1.54, 6.151, 8.159], [-4.605, 3.035, 8.177], [1.569, 6.141, 8.259], [-0.037, 3.485, 9.102], [-3.089, 6.477, 9.145], [-3.067, 2.824, 9.228], [-3.002, 8.873, 9.375], [-0.02, 6.027, 9.347], [-3.102, 4.634, 10.751], [-0.291, 2.362, 11.036], [-2.739, 1.718, 11.575], [-0.706, 4.821, 11.818], [-5.288, 3.332, 11.918], [1.505, 5.73, 12.641], [-1.776, 7.074, 12.676], [-1.743, 3.256, 13.671], [-4.65, 5.028, 13.722], [-4.181, 2.644, 14.53], [0.451, 4.251, 14.625], [-0.669, 0.95, 14.714], [-2.24, 5.53, 14.854], [-0.01, 6.573, 15.676], [-3.249, 7.857, 15.687], [-0.02, 2.63, 16.653], [-3.228, 3.898, 16.69], [-5.67, 3.376, 17.674], [-1.008, 4.945, 17.464], [-2.142, 1.685, 17.902], [-3.715, 6.234, 17.69], [-1.547, 7.248, 18.594], [1.393, 5.36, 18.706]]}, "structure_relaxed_in_r2scan": {"lattice_angstrom": [[3.079, 6.157, 0.0], [-6.157, 3.079, 0.0], [-0.536, 3.064, 34.524]], "species": ["Se", "Se", "Ti", "Ti", "Ti", "Ti", "Se", "Se", "Se", "Se", "Si", "Si", "Si", "Si", "Si", "C", "C", "C", "C", "C", "Si", "Si", "Si", "Si", "Si", "C", "C", "C", "C", "C", "Si", "Si", "Si", "Si", "Si", "C", "C", "C", "C", "C", "Si", "Si", "Si", "Si", "Si", "C", "C", "C", "C", "C", "Si", "Si", "Si", "Si", "Si", "C", "C", "C", "C", "C", "Si", "Si", "Si", "Si", "Si", "C", "C", "C", "C", "C", "Si", "Si", "Si", "Si", "Si", "C", "C", "C", "C", "C", "Si", "Si", "Si", "Si", "Si", "C", "C", "C", "C", "C", "Si", "Si", "Si", "Si", "Si", "C", "C", "C", "C", "C", "Si", "Si", "Si", "Si", "Si", "Se", "Se", "Ti", "Ti", "Ti", "Se", "Se", "Se", "Se", "Ti", "Ti", "Ti", "Ti", "Se", "Se", "Se", "Se", "Ti", "Ti", "Ti", "Ti", "Se", "Se"], "cartesian_positions_angstrom": [[-1.116, 7.846, -14.764], [2.184, 6.624, -14.763], [-3.605, 7.228, -14.108], [-2.004, 2.785, -13.982], [0.044, 5.496, -13.921], [-4.558, 4.031, -13.441], [0.457, 3.215, -12.88], [-2.225, 4.938, -12.558], [0.312, 7.506, -11.855], [-3.21, 8.208, -11.809], [-4.952, 4.56, -10.5], [-1.191, 4.639, -10.331], [-1.504, 7.72, -10.313], [1.2, 4.642, -10.245], [-1.167, 1.498, -10.184], [1.527, 3.048, -9.324], [-1.54, 6.174, -9.296], [-1.538, 3.102, -9.276], [-4.614, 3.07, -9.267], [1.535, 6.143, -9.156], [-3.104, 6.144, -8.221], [-3.08, 3.104, -8.196], [0.017, 3.08, -8.16], [-3.062, 9.193, -8.135], [-0.004, 6.19, -8.126], [-3.079, 4.626, -7.101], [0.008, 1.532, -7.083], [-3.079, 7.66, -7.076], [-3.085, 1.57, -7.075], [-0.008, 4.623, -7.074], [-4.612, 4.62, -5.992], [-1.547, 4.619, -5.991], [-1.538, 1.543, -5.989], [1.539, 4.613, -5.984], [-1.543, 7.693, -5.983], [-4.62, 3.08, -4.904], [1.538, 3.076, -4.901], [1.54, 6.158, -4.905], [-1.541, 3.08, -4.904], [-1.538, 6.155, -4.9], [0.0, 6.157, -3.81], [-3.079, 3.079, -3.81], [-3.079, 6.157, -3.81], [0.0, 0.0, -3.81], [0.0, 3.079, -3.81], [-3.079, 1.539, -2.721], [-3.079, 4.618, -2.721], [-3.079, 7.696, -2.721], [0.0, 1.539, -2.721], [0.0, 4.618, -2.721], [1.539, 4.618, -1.633], [-1.539, 1.539, -1.633], [-1.539, 4.618, -1.633], [-1.539, 7.696, -1.633], [-4.618, 4.618, -1.633], [1.539, 6.157, -0.544], [-1.539, 3.079, -0.544], [-1.539, 6.157, -0.544], [-4.618, 3.079, -0.544], [1.539, 3.079, -0.544], [-3.079, 6.157, 0.544], [0.0, 0.0, 0.544], [0.0, 3.079, 0.544], [0.0, 6.157, 0.544], [-3.079, 3.079, 0.544], [-3.079, 7.696, 1.633], [0.0, 1.539, 1.633], [0.0, 4.618, 1.633], [-3.079, 1.539, 1.633], [-3.079, 4.618, 1.633], [-1.539, 4.618, 2.721], [-1.539, 7.696, 2.721], [-4.618, 4.618, 2.721], [1.539, 4.618, 2.721], [-1.539, 1.539, 2.721], [-1.539, 6.157, 3.81], [-4.618, 3.079, 3.81], [1.539, 3.079, 3.81], [1.539, 6.157, 3.81], [-1.539, 3.079, 3.81], [0.0, 3.074, 4.91], [0.004, 6.157, 4.896], [-3.076, 3.071, 4.906], [-3.086, 6.158, 4.897], [0.002, 0.002, 4.9], [-3.07, 7.7, 5.982], [-0.007, 4.625, 5.983], [-3.108, 4.62, 5.979], [-3.049, 1.524, 5.994], [0.001, 1.528, 6.003], [-1.579, 4.635, 7.045], [-1.512, 7.691, 7.062], [1.544, 4.657, 7.065], [-4.632, 4.594, 7.108], [-1.51, 1.514, 7.127], [-1.565, 3.109, 8.124], [1.521, 3.089, 8.14], [-1.537, 6.148, 8.143], [-4.599, 3.043, 8.173], [1.574, 6.143, 8.254], [-0.031, 3.493, 9.093], [-3.083, 6.472, 9.128], [-3.071, 2.886, 9.242], [-3.0, 8.885, 9.383], [-0.023, 5.998, 9.344], [-3.138, 4.712, 10.795], [-0.304, 2.495, 11.087], [-2.809, 1.787, 11.541], [-0.742, 4.911, 11.972], [-5.338, 3.365, 11.909], [1.474, 5.839, 12.701], [-1.806, 7.165, 12.748], [-1.79, 3.27, 13.733], [-4.697, 5.048, 13.771], [-4.223, 2.696, 14.638], [0.395, 4.33, 14.596], [-0.679, 0.982, 14.826], [-2.236, 5.583, 14.848], [-0.05, 6.612, 15.751], [-3.294, 7.867, 15.748], [-0.022, 2.738, 16.711], [-3.246, 3.976, 16.738], [-5.704, 3.451, 17.625], [-1.059, 5.03, 17.581], [-2.163, 1.741, 17.91], [-3.72, 6.27, 17.866], [-1.554, 7.346, 18.67], [1.382, 5.439, 18.732]]}}], "notes_on_the_results": {"notes": ["at electron barriers under 0.02 eV the Fermi level is inside r²SCAN's own conduction band, whose electrons may hold the barrier up", "the search could add or remove atoms at the chemical potentials given, as if from a reservoir, and the interface energy includes what that gained; had the two crystals been their only source, with pure elements left over, the same cells would give 2.95 J/m², or less if those elements reacted in turn"]}, "run_times": ["structure search with the learned potential PET-MAD, 3 runs (106 to 136 atoms): 485 to 776 s each on 16 vCPUs (AMD EPYC, Intel Xeon).", "r²SCAN relaxation in our DFT code, 2 runs (106 to 128 atoms): 56 to 150 s each on 16 vCPUs (AMD EPYC).", "r²SCAN single point in our DFT code (106 atoms): 226 s on 16 vCPUs (AMD EPYC).", "r²SCAN single point in our DFT code (128 atoms): 89 s on 16 vCPUs (AMD EPYC)."]}